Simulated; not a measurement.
{"property": "hyperfine couplings of a paramagnetic defect, as ESR and ENDOR would see them", "host": "bixbyite Y₂O₃", "formula": "Y2O3", "defect": "Al on a site of Y next to an interstitial H", "symbol": "Al_Y–H_i", "charge": 2, "spin_S": "1/2", "lies_on": "site 2 of Y's 2 kinds (6 O at a mean 2.28 Å in the crystal)", "method": "Every coupling is calculated by DFT, and not measured, in the plane-wave PAW program VASP 6.6.1 (a patched build), with the tensors as in Szász, Hornos, Marsman and Gali (Phys. Rev. B 88, 075202). Each is under its method's name: the screened hybrid HSE06; DD-PBE0, an unscreened hybrid with a share of 1/ε∞ = 0.267 of exact exchange (with ε∞ from r²SCAN in our DFT code); the meta-GGA r²SCAN; or the GGA PBEsol. With less exact exchange a trapped carrier tends to spread further. The cell has 160 sites, on r²SCAN's lattice from our DFT code, with the Γ point alone, a cutoff of 400 eV and the PAW files Al_GW, H, O and Y_sv. The starting structure and the spin came from an earlier search over sites, shapes and spins, in r²SCAN and HSE06 in our DFT code. HSE06 relaxed it at that spin, aiming at forces under 0.05 eV/Å. Each method was then made self-consistent at that one structure and spin, from HSE06's orbitals. The contact term includes VASP's perturbative term for the core's polarisation at O, which VASP finds with a GGA's potential in every method. It leaves out the frozen core's polarisation at Al and Y. The calculation is scalar-relativistic, with no spin–orbit coupling, and so has no g shift and no orbital term. It has no vibrations either. Nuclear spins, moments and abundances are from EasySpin's table, after Stone (IAEA INDC(NDS)-0658 and 0650).", "lab_check": "For nuclei other than transition-metal guests' own, the method passed its check against 73 measured couplings of 45 centres: HSE06's median error in a coupling's size was 7%, with 65 within 30%. DD-PBE0's was 7%, r²SCAN's 10% and PBEsol's 19%. HSE06's median error in 16 measured quadrupole couplings' sizes was 8%, and 58 of 71 centres had the point group of their source's model. Signs weren't checked, and many of the measured values were read from abstracts or from others' tables. Another 8 measured centres have no finished calculation.", "known_error": "In tests in HSE06 on a few centres, the largest coupling of the atom with the most spin changed by up to 7% in a cell twice as large (5 centres, in SiC, AlN, Si₃N₄ and HfO₂), by up to 3% with a higher cutoff and finer grids (9 centres), and by under 1% when relaxed further (10). In the first two of those tests, weaker couplings changed by up to 11% and 6%. All of those were at the Γ point. For five more centres in smaller cells of InGaZnO₄, In₂O₃ and ZnO, three of them at a mean-value point, the higher cutoff and finer grids changed none by over 4%. In narrower gaps the spin reaches further, and the errors are larger: for Se⁺ in Si, in PBEsol, 512 sites on a mesh changed the nearest Si's coupling by about 20%, and a weaker one by over a factor of two. Each PAW file was tested on a few small radicals or free ions, against all-electron X2C in PySCF in the same functional, with the coupling's operator by our own code. Each isotope below has VASP's error in a for the worst test with s-like spin, and for the worst with pure p or d spin, whose a comes from polarisation alone, where there was such a test. Those errors are percentages of the all-electron HSE06 value, and a positive one lies on the side away from zero. With p or d spin, much of r²SCAN's and PBEsol's difference from HSE06 in a is this error in the core's treatment, so b and the atoms' spins compare the functionals more fairly. The field gradients weren't tested in that way. Quadrupole couplings of B, Zn, Ga, Ge and In may be somewhat off. Searching 61 defects again, with three times the random moves, found a lower state at 7 of their 183 stable charges (4%).", "definitions": "Couplings are for H = S·A·I, with the state's whole spin S, and include the sign of the isotope's magnetic moment. The isotropic part a is the contact term. The axial part b is half of the dipolar principal value of largest size, so an axial tensor has a + 2b along its axis and a − b across it. At g = 2, 28.0 MHz splits a line by 1 mT. Vzz is the electric field gradient's principal value of largest size, and η is |Vxx − Vyy|/|Vzz|. In the methods other than HSE06, b and Vzz are from the principal values whose axes lie nearest to HSE06's. An atom's spin is the net spin, in electrons, of all the space that is nearer to it than to any other atom, so a vacancy's is shared among its neighbours. The parts by angular momentum are those within its PAW sphere, which misses much of a diffuse orbital and can take in some of a neighbour's. Places are in Å from the defect's middle. They and the axes are in the Cartesian frame of the primitive cell below. A small v is a vacancy.", "notes": ["The quadrupole coupling of Al may be somewhat too small, through its PAW file."], "structure_in_HSE06": {"in_words": "One Al lies 0.63 Å from a 6-fold site of Y, with 4 O at 1.80 to 1.82 Å and 1 H at 2.25 Å. One H lies between the sites, with 1 O at 0.98 Å. Those two atoms are 2.25 Å apart.", "atoms_as_element_x_y_z_spin": ["Al -0.97 0.39 -0.39 0.00", "H 0.97 -0.39 0.39 0.00", "O 0.94 -1.06 1.12 0.00", "O -1.99 1.53 -1.35 0.00", "O 0.68 0.86 -0.96 0.00", "O -1.45 1.04 1.24 0.04", "O -1.48 -1.14 -1.23 0.05", "Y 2.35 -2.76 0.33 0.00", "Y 2.36 -0.02 2.73 0.00", "O 3.30 -1.53 -1.26 0.00", "O -2.18 -1.79 1.43 0.84", "Y -0.39 2.33 -2.74 0.00", "O 3.30 1.45 1.29 0.00", "Y -3.08 0.00 -2.69 0.00", "Y -3.08 2.63 0.32 0.00"]}, "spin_on_all_atoms_by_element": {"HSE06": {"Al": -0.01, "H": 0.0, "O": 1.03, "Y": -0.03}, "DD-PBE0": {"Al": -0.01, "H": 0.0, "O": 1.03, "Y": -0.03}, "r²SCAN": {"Al": -0.01, "H": 0.0, "O": 1.03, "Y": -0.03}, "PBEsol": {"Al": 0.0, "H": 0.0, "O": 1.02, "Y": -0.02}}, "isotopes": {"²⁷Al": {"I": "5/2", "γ/2π_MHz/T": 11.103, "Q_barn": 0.1466, "natural_abundance_percent": 100.0, "tests_on_radicals": {"with s-like spin": {"all_electron_a_in_HSE06_MHz": 640, "VASP's_error_percent": {"HSE06": -1, "r²SCAN": -5, "PBEsol": 0}}, "with pure p spin": {"all_electron_a_in_HSE06_MHz": -118, "VASP's_error_percent": {"HSE06": 4, "r²SCAN": 11, "PBEsol": -4}}, "VASP's_error_in_b_in_HSE06_percent": 0}}, "¹H": {"I": "1/2", "γ/2π_MHz/T": 42.577, "natural_abundance_percent": 99.9885, "tests_on_radicals": {"with s-like spin": {"all_electron_a_in_HSE06_MHz": 1440, "VASP's_error_percent": {"HSE06": 0, "r²SCAN": 1, "PBEsol": 0}}}}, "¹⁷O": {"I": "5/2", "γ/2π_MHz/T": -5.774, "Q_barn": -0.0256, "natural_abundance_percent": 0.038, "tests_on_radicals": {"with s-like spin": {"all_electron_a_in_HSE06_MHz": -275, "VASP's_error_percent": {"HSE06": 3, "r²SCAN": 15, "PBEsol": 6}}, "with pure p spin": {"all_electron_a_in_HSE06_MHz": -58.8, "VASP's_error_percent": {"HSE06": 5, "r²SCAN": 69, "PBEsol": 19}}, "VASP's_error_in_b_in_HSE06_percent": 2}}, "⁸⁹Y": {"I": "1/2", "γ/2π_MHz/T": -2.095, "natural_abundance_percent": 100.0, "tests_on_radicals": {"with pure d spin": "none", "with s-like spin": {"all_electron_a_in_HSE06_MHz": -782, "VASP's_error_percent": {"HSE06": 3, "r²SCAN": 4, "PBEsol": 3}}, "VASP's_error_in_b_in_HSE06_percent": 8}}}, "about_the_shells": "No symmetry was imposed on the runs. The approximate point group has those of the crystal's operations that keep the nearby atoms within 0.07 Å (0.2 Å in a flexible network, if its bonds match), and the main spins and their couplings within 15%, in HSE06 or on a mesh if one was run. Spins and tensors are averaged over it, since the supercell and its k-point often have less symmetry than the defect. Where they split like nuclei by more than that, the group found is too low. A shell is the nuclei of one element that lie about as far from the defect's middle and whose principal values match within about 5% of the largest, by symmetry or by chance. Its values are their mean, and its place, neighbours and axis are those of one of them. Only the defect's own atoms, those with the most spin and the most strongly coupled are given, and none that lies nearly as close to the defect's image in the next cell. The values are for one frozen structure, whose spin can be gathered on fewer atoms than ESR finds. A real centre that hops or tunnels between like distortions shows their average, and one on another of the host's sites may differ.", "approximate_point_group": "C1", "shells": [{"nucleus": "²⁷Al", "count": 1, "role": "the defect's own", "place_Å": "-0.97 0.39 -0.39", "from_the_nearest_atom_with_the_most_spin_Å": 3.09, "neighbours": "4 O at 1.80 to 1.82 Å", "spin_on_each_atom": {"HSE06": -0.005, "DD-PBE0": -0.005, "r²SCAN": -0.005, "PBEsol": -0.003}, "spin_in_its_sphere_in_HSE06": {"p": -0.001, "d": -0.001}, "isotropic_a_MHz": {"HSE06": -3.96, "DD-PBE0": -3.98, "r²SCAN": -4.18, "PBEsol": -3.88}, "axial_b_MHz": {"HSE06": 0.4, "DD-PBE0": 0.41, "r²SCAN": 0.39, "PBEsol": 0.38}, "principal_values_in_HSE06_MHz": [-4.53, -4.19, -3.15], "axis_of_b_in_HSE06": "0.46 0.68 -0.58", "quadrupole_coupling_eQVzz/h_MHz": {"HSE06": 5.91, "DD-PBE0": 5.92, "r²SCAN": 5.68, "PBEsol": 5.7}, "η_in_HSE06": 0.93}, {"nucleus": "¹H", "count": 1, "role": "the defect's own", "place_Å": "0.97 -0.39 0.39", "from_the_nearest_atom_with_the_most_spin_Å": 3.6, "neighbours": "1 O at 0.98 Å and 2 Y at 2.74 Å", "spin_on_each_atom": {"HSE06": 0.0, "DD-PBE0": 0.0, "r²SCAN": 0.0, "PBEsol": 0.0}, "isotropic_a_MHz": {"HSE06": -0.33, "DD-PBE0": -0.33, "r²SCAN": -0.39, "PBEsol": -0.26}, "axial_b_MHz": {"HSE06": 1.54, "DD-PBE0": 1.56, "r²SCAN": 1.39, "PBEsol": 1.17}, "principal_values_in_HSE06_MHz": [2.75, -2.17, -1.57], "axis_of_b_in_HSE06": "0.89 0.37 -0.28"}, {"nucleus": "¹⁷O", "count": 1, "role": "the one with the most spin in HSE06", "place_Å": "-2.18 -1.79 1.43", "neighbours": "3 Y at 2.25 to 2.35 Å", "spin_on_each_atom": {"HSE06": 0.841, "DD-PBE0": 0.853, "r²SCAN": 0.75, "PBEsol": 0.607}, "spin_in_its_sphere_in_HSE06": {"s": 0.011, "p": 0.669}, "isotropic_a_MHz": {"HSE06": -42.5, "DD-PBE0": -43.6, "r²SCAN": -86.1, "PBEsol": -21.7}, "core's_part_of_a_in_HSE06_MHz": 105, "axial_b_MHz": {"HSE06": -123, "DD-PBE0": -125, "r²SCAN": -112, "PBEsol": -88.5}, "principal_values_in_HSE06_MHz": [-289, 81.8, 80.3], "axis_of_b_in_HSE06": "0.54 0.65 -0.54", "quadrupole_coupling_eQVzz/h_MHz": {"HSE06": -14.8, "DD-PBE0": -15.1, "r²SCAN": -13.1, "PBEsol": -10.0}, "η_in_HSE06": 0.08}, {"nucleus": "¹⁷O", "count": 1, "place_Å": "-4.06 -3.79 1.25", "from_the_nearest_atom_with_the_most_spin_Å": 2.75, "neighbours": "4 Y at 2.23 to 2.38 Å", "spin_on_each_atom": {"HSE06": 0.072, "DD-PBE0": 0.067, "r²SCAN": 0.102, "PBEsol": 0.129}, "spin_in_its_sphere_in_HSE06": {"s": 0.002, "p": 0.067}, "isotropic_a_MHz": {"HSE06": -14.4, "DD-PBE0": -14.4, "r²SCAN": -19.5, "PBEsol": -10.9}, "core's_part_of_a_in_HSE06_MHz": 10.7, "axial_b_MHz": {"HSE06": -12.7, "DD-PBE0": -12.0, "r²SCAN": -17.0, "PBEsol": -19.9}, "principal_values_in_HSE06_MHz": [-39.7, -1.83, -1.65], "axis_of_b_in_HSE06": "0.67 0.70 0.25", "quadrupole_coupling_eQVzz/h_MHz": {"HSE06": -1.12, "DD-PBE0": -1.04, "r²SCAN": -1.59, "PBEsol": -2.01}, "η_in_HSE06": 1.0}, {"nucleus": "¹⁷O", "count": 1, "place_Å": "-1.48 -1.14 -1.23", "from_the_nearest_atom_with_the_most_spin_Å": 2.83, "neighbours": "1 Al at 1.82 Å and 3 Y at 2.37 to 2.60 Å", "spin_on_each_atom": {"HSE06": 0.05, "DD-PBE0": 0.047, "r²SCAN": 0.068, "PBEsol": 0.09}, "spin_in_its_sphere_in_HSE06": {"s": 0.001, "p": 0.045}, "isotropic_a_MHz": {"HSE06": -7.41, "DD-PBE0": -7.42, "r²SCAN": -10.7, "PBEsol": -5.55}, "core's_part_of_a_in_HSE06_MHz": 7.37, "axial_b_MHz": {"HSE06": -8.88, "DD-PBE0": -8.44, "r²SCAN": -11.5, "PBEsol": -13.7}, "principal_values_in_HSE06_MHz": [-25.2, 1.61, 1.34], "axis_of_b_in_HSE06": "-0.22 -0.25 0.94", "quadrupole_coupling_eQVzz/h_MHz": {"HSE06": -2.46, "DD-PBE0": -2.48, "r²SCAN": -2.32, "PBEsol": -2.01}, "η_in_HSE06": 0.29}, {"nucleus": "¹⁷O", "count": 1, "place_Å": "-1.45 1.04 1.24", "from_the_nearest_atom_with_the_most_spin_Å": 2.93, "neighbours": "1 Al at 1.82 Å and 3 Y at 2.38 to 2.60 Å", "spin_on_each_atom": {"HSE06": 0.036, "DD-PBE0": 0.034, "r²SCAN": 0.05, "PBEsol": 0.065}, "spin_in_its_sphere_in_HSE06": {"s": 0.001, "p": 0.033}, "isotropic_a_MHz": {"HSE06": -4.82, "DD-PBE0": -4.85, "r²SCAN": -7.46, "PBEsol": -3.62}, "core's_part_of_a_in_HSE06_MHz": 5.38, "axial_b_MHz": {"HSE06": -6.56, "DD-PBE0": -6.26, "r²SCAN": -8.57, "PBEsol": -10.1}, "principal_values_in_HSE06_MHz": [-17.9, 1.85, 1.63], "axis_of_b_in_HSE06": "0.16 0.98 -0.09", "quadrupole_coupling_eQVzz/h_MHz": {"HSE06": -2.5, "DD-PBE0": -2.52, "r²SCAN": -2.35, "PBEsol": -2.1}, "η_in_HSE06": 0.54}, {"nucleus": "⁸⁹Y", "count": 1, "place_Å": "-3.08 -2.69 -0.42", "from_the_nearest_atom_with_the_most_spin_Å": 2.25, "neighbours": "6 O at 2.23 to 2.37 Å", "spin_on_each_atom": {"HSE06": -0.013, "DD-PBE0": -0.012, "r²SCAN": -0.013, "PBEsol": -0.011}, "spin_in_its_sphere_in_HSE06": {"s": -0.002, "p": -0.007, "d": -0.015}, "isotropic_a_MHz": {"HSE06": 8.53, "DD-PBE0": 8.57, "r²SCAN": 8.61, "PBEsol": 7.26}, "axial_b_MHz": {"HSE06": 0.18, "DD-PBE0": 0.18, "r²SCAN": 0.19, "PBEsol": 0.13}, "principal_values_in_HSE06_MHz": [8.88, 8.5, 8.21], "axis_of_b_in_HSE06": "0.65 0.69 0.32"}, {"nucleus": "⁸⁹Y", "count": 1, "place_Å": "-0.32 -2.36 2.71", "from_the_nearest_atom_with_the_most_spin_Å": 2.32, "neighbours": "6 O at 2.19 to 2.41 Å", "spin_on_each_atom": {"HSE06": -0.005, "DD-PBE0": -0.005, "r²SCAN": -0.006, "PBEsol": -0.005}, "spin_in_its_sphere_in_HSE06": {"s": -0.001, "p": -0.004, "d": -0.007, "f": 0.001}, "isotropic_a_MHz": {"HSE06": 5.43, "DD-PBE0": 5.53, "r²SCAN": 5.5, "PBEsol": 4.07}, "axial_b_MHz": {"HSE06": 0.22, "DD-PBE0": 0.23, "r²SCAN": 0.25, "PBEsol": 0.14}, "principal_values_in_HSE06_MHz": [5.87, 5.42, 5.0]}], "agreement_between_methods": {"about": "Each is against HSE06. The overlap is 1 − Σ|s − s′|/Σ(|s| + |s′|) over all atoms, and is 1 where their spins are the same. The counts and the mean are over the shells above that have a principal value of 5 MHz or more in HSE06, and the mean is of the changes' sizes, in the principal value whose axis lies nearest to that of HSE06's largest. DD-PBE0 has nearly HSE06's share of exact exchange in this host, so their agreement is little test.", "DD-PBE0": {"overlap_of_the_atoms'_spins": 0.99, "shells_with_the_same_sign_of_a": "6 of 6", "same_strongest_shell": true, "mean_change_in_the_largest_principal_value_percent": 2}, "r²SCAN": {"overlap_of_the_atoms'_spins": 0.91, "shells_with_the_same_sign_of_a": "6 of 6", "same_strongest_shell": true, "mean_change_in_the_largest_principal_value_percent": 19}, "PBEsol": {"overlap_of_the_atoms'_spins": 0.78, "shells_with_the_same_sign_of_a": "6 of 6", "same_strongest_shell": true, "mean_change_in_the_largest_principal_value_percent": 27}}, "host_crystal": {"space_group": "Ia-3", "primitive_cell_Å": ["5.3045 5.3045 5.3045", "5.3045 -5.3045 -5.3045", "-5.3045 5.3045 -5.3045"], "supercell_matrix": [[-1, 1, 0], [0, -1, 1], [1, 2, 1]], "nearest_image_Å": 15}, "run_times": ["a rough start in PBEsol or PBEsol+U, an HSE06 relaxation, and the couplings in HSE06 and then in the three other methods, in VASP (161 atoms): 6,810 s on 32 vCPUs (AMD EPYC)."]}